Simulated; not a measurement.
{"formula": "Ca5AuGa4", "space_group": "P4/mmm", "property": "Mössbauer parameters", "of": {"nucleus": "197Au"}, "method": {"name": "r²SCAN", "program": "dft", "known_error": "Those of linear gold(I) were 11 to 38% too small, and those of square-planar gold(III) up to 1.9 mm/s off, most of all where the measured one is near zero."}, "notes": ["Spin–orbit coupling is left out, which can move the gradients at and beside Au. In our tests it moved some heavy elements' by next to nothing, and Bi's in Bi₂Se₃ by over half.", "The line was fitted to shifts from −1.47 to +2.45 mm/s, so one outside that range may be further off."], "values": {"sites": {"Au": {"isomer_shift_mm_per_s": null, "quadrupole_splitting_mm_per_s": -0.42, "Vzz_1e21_V_per_m2": -3.99, "asymmetry": 0, "Vzz_axis": "along c"}}}, "structure": {"cell": {"a": 3.643, "c": 18.163}, "sites": [["Ca", "1a", 0, 0, 0], ["Ca", "2g", 0, 0, 0.2003], ["Ca", "2g", 0, 0, 0.4018], ["Au", "1d", 0.5, 0.5, 0.5], ["Ga", "2h", 0.5, 0.5, 0.1024], ["Ga", "2h", 0.5, 0.5, 0.2987]], "relaxed_in": "r²SCAN", "starting_structure": "a calculated one from the Alexandria database"}, "ground_state": {"method": "r²SCAN", "program": "dft", "energy_above_hull_meV_per_atom": 54, "magnetic_order": "none"}, "notes_on_the_results": {"notes": ["The parameters are for atoms at rest. Velocities are for the γ ray of 77.3 keV. The splitting has the sign of eQVzz, for the ground level's tabulated quadrupole moment Q of +547 mb (Stone, IAEA, INDC(NDS)-0833, 2021).", "At Au the isomer shift comes out as +6.35 mm/s.", "At Au, a coarser mesh of k-points changes the quadrupole splitting by 0.05 mm/s.", "By Löwdin's projections in the DFT code, Au's d orbitals hold 9.70 electrons, and dxy + dx²−y² − (dxz + dyz)/2 − dz² is 0.00, with z along the axis of Vzz. These counts move charge from anions to cations, so they compare only between sites with like neighbours, and to about 0.03 electron. A positive imbalance makes Vzz more positive, but uneven p orbitals, which aren't counted, often outweigh it.", "The isomer shift is against a source in Pt, from the density at the nucleus by a straight line that is fitted to the measured shifts of 12 sites. It misses those by nearly a fifth of their range, so the shift isn't given as a value."]}, "run_times": {"this_property": ["r²SCAN single point with electric field gradients (10 atoms, 1,734 k-points): 63 s on 4 vCPUs (Intel Xeon).", "r²SCAN single point with electric field gradients on a coarser k-mesh as a check (10 atoms, 784 k-points): 48 s on 4 vCPUs (Intel Xeon).", "r²SCAN single point (10 atoms, 392 k-points): 38 s on 4 vCPUs (AMD EPYC).", "Together these used 9.9 vCPU-minutes."]}}